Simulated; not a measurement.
{"film": "amorphous Ga–Zn oxide (Ga:Zn = 1:1)", "defect": "an oxygen vacancy", "series": "Oxygen vacancies in amorphous Ga–Zn oxide (Ga:Zn = 1:1), from site to site", "method": "Plane-wave PAW DFT in our DFT code, at the one k-point (¼, ¼, ¼) and at the film's own fixed lattice. r²SCAN found the structures, with the middle of a smooth cutoff at 330 eV in the searches and then at 540 eV. HSE06, DD-PBE0 and HISS are single points at those structures, at 510 eV. DD-PBE0 has 1/ε∞ = 0.306 of exact exchange, by the film's calculated ε∞, and HISS is a double range-separated hybrid. An even number of electrons was relaxed without spin, and then tested for a lower magnetic state in r²SCAN, but in the hybrids only at saddles with a narrow gap. \"HSE06, relaxed\" is no single point, but has each structure converged again in HSE06. At each charge DFT relaxed starting structures about the site, and for a full shell that stayed there a learned potential proposed more. The lowest form at the site was taken, which needn't be the lowest in the cell. Where hops were searched, it then settled, step by step, into any lower minimum that it reaches with its electrons kept, either over less than 0.2 eV or, if that minimum is no hop away, by a way no higher than its lowest hop. Values are for the settled form unless they say otherwise. A vacancy lies at that O site of the perfect film which is left over when all O are matched to those by the least movement, so it can move while trapped electrons stay on some of the same metals. An ionised one often settles at another site, and its main level then includes that move. Annealing, which wasn't done, would let an ionised one find lower sites and the glass close up further about it, and so raise its levels. A formation energy has the Fermi level at the conduction edge, counts O from ½O₂ and H from ½H₂ at rest, and has Kumagai and Oba's correction for a charge's images. A level (q/q′) is the Fermi level at which those charges tie. Levels are counted from the same method's conduction edge in the perfect cell, with its atoms at rest, so a negative one is in the gap and a positive one in the band. That edge is at Γ, from a 2×2×2 mesh. Electrons that spread over more than a quarter of the atoms are the band's, and give no value. Atoms' shares and charges, lengths and harmonic wavenumbers are r²SCAN's. A free energy adds the ideal gas and three modes for each atom that comes or goes, and no other change in the film's vibrations or edges. To see whether the glass itself had relaxed, each full shell's form was undone, with any missing O put back in the best of up to 25 holes. A form one hop away wasn't, and may include such a gain. It's the end of one of the lowest few hops, and others may end lower. In, Ga and Zn count as bonded to O within 2.65, 2.35 and 2.5 Å, and to H within 2.45, 2.2 and 2.25. A bond to O is broken or made if it passes that by 0.15 Å on both sides. Coordinates are in Å from the O, the vacant site, the H or the middle of two H.", "film's_making": "The film is modelled by 8 cubic, periodic and stoichiometric cells of 162 atoms, with no surface and no hydrogen of their own. A learned potential cooled each from a melt, at 10 K/ps from 1,900 to 700 K, at no pressure. r²SCAN relaxed the cells to zero pressure, though a cube keeps a shear stress of about 1 GPa, and aged them: it put a vacancy (neutral, and +2) or a proton at each O, or a hydride beside each metal atom, relaxed, undid that and relaxed again, and kept any form that was over 0.04 eV lower with no O–O or metal–metal bond. A wider search can still find lower ones. A sputtered or ALD film isn't made so, and its structure may differ.", "known_errors": "At 34 sites r²SCAN's search was repeated with twice the effort and another seed. Of their 60 forms, 49 kept their energy within 0.05 eV. Seven came out lower, by up to 0.4 eV (about 30% of r²SCAN's gap), and four higher, by up to 0.75. Forms in five compositions were relaxed again in cells eight times as large, in r²SCAN at the lower cutoff and with no new search. Some bare vacancies then gave their electrons to the band, and fell by 0.4 to 1.5 eV (30% of r²SCAN's gap or more), so the small cell can hold forms that a film wouldn't. They were all three neutral ones whose filled level lay within 0.3 eV of the conduction edge, three of 13 from there to 0.7, and seven of nine at +1 within 0.6, but none of 13 deeper forms. With electrons kept at the defect, 39 levels moved by 0.05 eV (root mean square; 4% of that gap), and 81 formation energies by 0.06, but 20 others, in which more than five atoms move over 0.5 Å, by 0.18 (15%). At the same structures, 16 r²SCAN levels differed in VASP by 0.04 eV, and 40 formation energies by 0.07 (root mean squares; 3 and 5% of the gap). From each method's conduction edge, 29 levels lay on average 0.57 eV higher in r²SCAN than in the RPA with G₀W₀'s edge, and 0.40 higher in HSE06 (19 and 14% of G₀W₀'s gap). DD-PBE0's and HISS's differed from the RPA's by 2 and 5% of it (root mean squares), though their gaps are 17% wider. Where the ionised vacancy barely stays at its site, how far it settles depends on the search. ", "lab_check": "We found no measured thermodynamic level or formation energy of this defect in an amorphous film, so those and their trends with composition are unchecked. In crystalline ZnO, each method makes the vacancy deep, with no stable +1 charge, as is observed. Its filled level's depth there was 32% (1.0 eV) less than its absorption peak's energy in HSE06, which misses our bar of 0.8 eV, and 9 to 11% less in DD-PBE0 and HISS. With no bar set, 53 neutral vacancies' filled levels in amorphous InGaZnO₄ were compared with the mean optical depths of states in two sorts of transistor, which were put down to vacancies only by comparison with DFT. On average HSE06's were 17 and 31% too shallow, DD-PBE0's 36 and 13% too deep, and HISS's within 15%. HSE06's gap of amorphous InGaZnO₄ is 21% under measured ones, and DD-PBE0's and HISS's are 8 to 9% over.", "cell": {"atoms": "Ga36 Zn36 O90", "side_Å": 12.53, "film's_density_g/cm³": 5.17}, "site": "cell 2, site 102 (Ga3), an O that was chosen at random, apart from its cell's others", "that_O_in_the_perfect_film": {"its_metals_(and_how_many_O_each_has)": "Ga at 1.85 Å (4 O), Ga at 1.86 Å (4 O), Ga at 1.87 Å (4 O)", "Bader_charge_e": -1.34, "electron's_potential_energy_over_the_mean_at_O_eV": -0.48, "atoms_within_3.5_Å_xyz": "O 0.00 0.00 0.00; Ga 0.67 1.18 -1.24; Ga 1.11 -1.48 -0.22; Ga -0.94 0.67 1.47; O 0.71 -0.04 -2.63; O 0.88 -2.24 1.39; O 0.00 2.23 1.80; O -0.71 2.39 -1.42; O -2.51 1.24 0.70; O 2.09 2.03 -0.57; O 0.35 -2.54 -1.53; O -0.90 -0.60 2.80; O 2.17 0.07 2.23; O 2.89 -1.08 -0.52; Zn 2.12 1.88 1.36; O -1.82 -2.65 0.39; Zn -2.62 1.50 -1.22; Ga 0.94 -1.21 2.96; Ga -0.46 -1.62 -3.06"}, "cell's_gap_eV": {"r²SCAN": 1.89, "HSE06": 3.14, "DD-PBE0": 4.41, "HISS": 4.07, "HSE06, relaxed": 3.17}, "calculated_static_permittivity_in_the_correction": 10.8, "charges": [{"charge": "+2", "starting_structures": "29, of which 4 went to another place or bonding", "has_settled_at_another_O_site": {"its_metals_(and_how_many_O_each_has)": "Ga at 1.93 Å (5 O), Zn at 2.00 Å (5 O), Zn at 2.01 Å (4 O), Zn at 2.06 Å (4 O)", "Bader_charge_e": -1.31, "electron's_potential_energy_over_the_mean_at_O_eV": 0.15}, "from_the_chosen_site_Å": 3.12, "film's_change": {"furthest_move": "O by 2.94 Å", "move_over_0.5_Å": "7 O, 7 Zn and 2 Ga", "bonds_broken": "4 Ga–O and 11 Zn–O", "bonds_made": "6 Ga–O and 9 Zn–O"}, "atoms_within_3.5_Å_xyz": "O 1.62 1.02 -0.44; O -0.57 -0.17 1.92; Ga -0.37 -1.77 1.11; Zn 1.35 0.49 1.62; Zn 1.72 -0.93 -1.09; Zn 0.03 2.01 -0.99; O 1.45 -1.60 0.78; O -1.21 -2.21 -0.56; O -2.03 -0.03 -2.12; O -1.99 2.14 -0.43; Ga -1.05 -1.59 -2.29; O 0.70 -1.21 -2.71; Ga -3.07 0.63 -0.69; O -3.29 -0.54 0.65; O 0.02 1.98 -2.88", "formation_energy_eV": {"r²SCAN": 3.46, "HSE06": 3.76, "DD-PBE0": 4.89, "HISS": 4.85, "HSE06, relaxed": 3.8}, "of_which_the_images'_correction_in_r²SCAN_eV": 0.44, "formation_energy_at_the_chosen_site,_before_it_settles_eV": {"r²SCAN": 5.16, "HSE06": 5.54, "DD-PBE0": 6.7, "HISS": 6.77, "HSE06, relaxed": 5.57}}, {"charge": "+1", "starting_structures": "5, of which 1 gave electrons to the conduction band", "trapped_electrons": {"of_the_highest_filled_level": "Ga with 3 O has 22% (and gains 0.45 e), Ga with 3 O has 17% (and gains 0.34 e)", "closest_of_those_metals": "Ga–Ga at 2.60 Å, against 2.88 in the perfect film"}, "film's_change": {"furthest_move": "Ga by 0.80 Å", "move_over_0.5_Å": "1 Ga, 1 O and 1 Zn", "bonds_broken": "2 Zn–O", "bonds_made": "1 Ga–O and 1 Zn–O"}, "trapped_electrons'_Kohn–Sham_level_eV": {"r²SCAN": -1.74, "HSE06": -2.6, "DD-PBE0": -3.79, "HISS": -3.39, "HSE06, relaxed": -2.48}, "formation_energy_eV": {"r²SCAN": 4.96, "HSE06": 5.13, "DD-PBE0": 5.76, "HISS": 5.88, "HSE06, relaxed": 5.13}, "of_which_the_images'_correction_in_r²SCAN_eV": 0.11}, {"charge": "0", "starting_structures": "31, of which 5 gave electrons to the conduction band", "trapped_electrons": {"of_the_highest_filled_level": "Ga with 3 O has 21% (and gains 0.70 e), Ga with 3 O has 17% (and gains 0.52 e)", "closest_of_those_metals": "Ga–Ga at 2.36 Å, against 2.88 in the perfect film"}, "film's_change": {"furthest_move": "Ga by 0.78 Å", "move_over_0.5_Å": "1 Ga, 2 Zn and 1 O", "bonds_broken": "3 Zn–O", "bonds_made": "1 Ga–O and 2 Zn–O"}, "atoms_within_3.5_Å_xyz": "Ga 0.65 0.93 -0.98; Ga 1.14 -1.26 -0.27; Ga -1.38 0.88 2.10; O -0.68 2.23 -1.32; O 0.94 -2.18 1.29; O 0.63 0.07 -2.72; O -2.50 1.19 0.65; O -0.06 2.16 1.91; O 0.42 -2.45 -1.56; O -0.85 -0.71 2.78; O 2.03 2.17 -0.58; Zn 2.11 1.88 1.37; O 2.23 0.09 2.21; O -1.78 -2.65 0.31; Zn -2.61 1.43 -1.24; O 3.02 -1.13 -0.52; Ga 0.98 -1.19 2.89; Zn -0.64 3.39 0.40; Ga -0.41 -1.55 -3.09", "trapped_electrons'_Kohn–Sham_level_eV": {"r²SCAN": -1.37, "HSE06": -2.17, "DD-PBE0": -3.31, "HISS": -2.85, "HSE06, relaxed": -2.15}, "formation_energy_eV": {"r²SCAN": 3.89, "HSE06": 3.71, "DD-PBE0": 3.81, "HISS": 4.07, "HSE06, relaxed": 3.7}}], "level_(+2/0)_from_the_conduction_edge_eV": {"r²SCAN": 0.21, "HSE06": -0.03, "DD-PBE0": -0.54, "HISS": -0.39, "HSE06, relaxed": -0.05}, "stable_charge_at_the_conduction_edge,_before_any_hop": {"r²SCAN": "+2", "HSE06": "0", "DD-PBE0": "0", "HISS": "0", "HSE06, relaxed": "0"}, "those_methods_agree_on_it": false, "levels_with_every_charge_at_the_chosen_site_eV": {"(+2/0)": {"r²SCAN": -0.64, "HSE06": -0.92, "DD-PBE0": -1.45, "HISS": -1.35, "HSE06, relaxed": -0.93}, "(+2/+1)": {"r²SCAN": -0.2, "HSE06": -0.41, "DD-PBE0": -0.95, "HISS": -0.88, "HSE06, relaxed": -0.44}, "(+1/0)": {"r²SCAN": -1.08, "HSE06": -1.42, "DD-PBE0": -1.95, "HISS": -1.81, "HSE06, relaxed": -1.43}}, "correlation_energy_U_there,_the_second_electron's_level_less_the_first's_eV": {"r²SCAN": -0.88, "HSE06": -1.01, "DD-PBE0": -1.0, "HISS": -0.92, "HSE06, relaxed": -0.99}, "notes": ["At charge +2, the film doesn't go back once the defect is undone, but in r²SCAN stays 0.54 eV over where it began."], "note_on_the_runs": "A run of rough relaxations has up to four, with the time of all and the steps of the longest.", "run_times": ["rough r²SCAN relaxations of a search, in our DFT code, 46 runs (161 to 162 atoms): 58 to 1,879 s each on 4 vCPUs (AMD EPYC, Intel Xeon).", "relaxations with a learned potential, and not DFT, 2 runs (161 atoms): 4 s each on one shared H100.", "r²SCAN relaxation and single point, in our DFT code, 5 runs (161 to 162 atoms): 12 to 18 s each on one H100.", "single points in HSE06, DD-PBE0, HISS, with the search for lower states, in our DFT code, 5 runs (161 to 162 atoms): 35 to 132 s each on one H100.", "HSE06 relaxation and single point, in our DFT code, 5 runs (161 to 162 atoms): 19 to 54 s each on one H100.", "rough r²SCAN relaxations of a search, in our DFT code, 5 runs (161 atoms): 9 to 13 s each on one H100.", "the molecule O₂ in each method, in our DFT code (2 atoms): 79 s on one H200.", "r²SCAN force constants by finite differences, in our DFT code (162 atoms): 312 s on 8 vCPUs (Intel Xeon).", "r²SCAN relaxation and single point, in our DFT code (162 atoms): 229 s on 8 vCPUs (AMD EPYC).", "single points in r²SCAN, HSE06, DD-PBE0, HISS, with the search for lower states, in our DFT code (162 atoms): 104 s on one H100.", "single points in HSE06, with the search for lower states, in our DFT code (162 atoms): 36 s on one H100."]}